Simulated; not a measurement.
{"formula": "K3Ta2AsSe11", "space_group": "Cc", "property": "relaxed structure and ground state", "method": {"name": "rVV10", "program": "VASP 6.6.1", "in_general": "The crystal is relaxed with density functional theory in VASP, a plane-wave PAW code, using rVV10, a nonlocal van der Waals functional, with spin. DFT starts from a learned potential's guess (PET-MAD or PET-OMat) where that lies near the starting structure, and from the starting structure too where the guess goes far. A few collinear magnetic orders are tried wherever a moment survives, and the relaxation keeps the starting symmetry unless such an order lowers it. All this is at 0 K, for perfectly ordered crystals, without zero-point energy, spin–orbit coupling or a Hubbard U. VASP gives the energies, forces and stresses, and our own optimiser moves the atoms and the cell, with the stress corrected for the finite cutoff."}, "structure": {"cell": {"a": 15.102, "b": 12.999, "c": 10.001, "beta": 100.67}, "sites": [["K", "4a", 0, 0.0691, 0], ["K", "4a", 0.1195, 0.4161, 0.7541], ["K", "4a", 0.2416, 0.0748, 0.661], ["Ta", "4a", 0.1995, 0.2272, 0.2708], ["Ta", "4a", 0.3841, 0.2925, 0.0838], ["As", "4a", 0.4619, 0.1498, 0.8084], ["Se", "4a", 0.0389, 0.1713, 0.6709], ["Se", "4a", 0.0864, 0.3127, 0.0701], ["Se", "4a", 0.1191, 0.352, 0.426], ["Se", "4a", 0.1256, 0.0752, 0.3291], ["Se", "4a", 0.2041, 0.2003, 0.0071], ["Se", "4a", 0.2993, 0.4675, 0.0231], ["Se", "4a", 0.3092, 0.4058, 0.2528], ["Se", "4a", 0.3329, 0.2459, 0.4856], ["Se", "4a", 0.3695, 0.1523, 0.2907], ["Se", "4a", 0.3925, 0.3188, 0.8219], ["Se", "4a", 0.3923, 0.0909, 0.0055]], "relaxed_in": "rVV10", "starting_structure": "a measured one from the Crystallography Open Database", "before_relaxation": {"space_group": "Cc", "cell": {"a": 14.924, "b": 12.938, "c": 9.943, "beta": 100.32}, "sites": [["K", "4a", 0, 0.0675, 0], ["K", "4a", 0.1196, 0.4193, 0.7515], ["K", "4a", 0.2468, 0.0768, 0.6657], ["Ta", "4a", 0.2014, 0.2274, 0.272], ["Ta", "4a", 0.3861, 0.2904, 0.0871], ["As", "4a", 0.4651, 0.1494, 0.818], ["Se", "4a", 0.0383, 0.1704, 0.6733], ["Se", "4a", 0.0902, 0.3098, 0.0718], ["Se", "4a", 0.1208, 0.3481, 0.4265], ["Se", "4a", 0.1297, 0.0765, 0.3289], ["Se", "4a", 0.2062, 0.2015, 0.0126], ["Se", "4a", 0.3006, 0.4625, 0.0241], ["Se", "4a", 0.3089, 0.4046, 0.2488], ["Se", "4a", 0.3337, 0.2471, 0.4821], ["Se", "4a", 0.3703, 0.1554, 0.2944], ["Se", "4a", 0.3952, 0.3136, 0.828], ["Se", "4a", 0.4006, 0.0925, 0.0125]]}}, "values": {"volume_Å3_per_atom": 28.37, "density_g_per_cm3": 4.9, "formation_energy_eV_per_atom": -0.698, "band_gap_eV": 1.04, "least_direct_gap_eV": 1.1, "magnetic_order": "none"}, "measured": ["Measured at an unlisted temperature: a = 14.924 Å, b = 12.938 Å, c = 9.943 Å and β = 100.32° (Do and Kanatzidis, Journal of Alloys and Compounds 381, 41, 2004; COD 1536479). The relaxed volume is 2.1% larger. In the measured cell, the relaxed fractional coordinates put every atom within 0.10 Å of its measured place. One Se atom's nearest Se in the measured crystal lies at 2.36 Å, and in the relaxed one those two lie 2.45 Å apart. Either the calculation or the measurement may be at fault, since published coordinates are often much less sure than the cell."], "notes_on_the_results": {"notes": ["Relaxed K₃Ta₂AsSe₁₁: space group Cc, 34 atoms in the primitive cell, 28.37 Å³ per atom, 4.90 g/cm³", "Neighbours: K1 has 10 Se at 3.35 to 3.91 Å [1 more Se at 4.13 Å]. K2 has 10 Se at 3.38 to 3.97 Å and 1 As at 3.96 Å [2 more Se at 4.16 to 4.25 Å]. K3 has 10 Se at 3.28 to 4.06 Å and 1 As at 3.52 Å [2 more Se at 4.51 to 4.59 Å]. Ta1 and Ta2 have 7 Se at 2.39 to 2.94 Å [distorted TaSe₇ pentagonal bipyramid]. As has 3 Se (2 at 2.45 and 1 at 2.52 Å) and 2 K at 3.52 and 3.96 Å. Se1 and Se4 have 1 Ta at 2.39 to 2.40 Å and 4 K at 3.28 to 3.70 Å. Se2 has 1 Se at 2.47 Å, 1 Ta at 2.63 Å (Se–Se–Ta 63°) and 3 K (1 at 3.45, 1 at 3.55 and 1 at 3.97 Å). Se3 has 1 As at 2.45 Å, 1 Ta at 2.69 Å (As–Se–Ta 103°) and 2 K at 3.38 and 3.47 Å. Se5 has 1 Se at 2.47 Å, 2 Ta at 2.67 and 2.94 Å and 4 K at 3.51 to 3.96 Å. Se6 and Se8 have 1 Se at 2.41 to 2.45 Å, 1 Ta at 2.63 to 2.67 Å (Se–Se–Ta 63 to 64°) and 2 K at 3.29 to 3.52 Å. Se7 and Se9 have 1 Se at 2.41 to 2.45 Å, 2 Ta at 2.65 to 2.88 Å and 2 K at 3.45 to 3.96 Å. Se10 has 1 As at 2.45 Å, 1 Ta at 2.67 Å (As–Se–Ta 92°) and 1 K at 3.91 Å. Se11 has 1 As at 2.52 Å, 1 Ta at 2.74 Å (As–Se–Ta 89°) and 3 K (1 at 3.68, 1 at 3.77 and 1 at 3.85 Å). The shortest Ta–Ta distance is 3.73 Å.", "Formation energy: −0.698 eV per atom, from bcc K (space group Im-3m), bcc Ta (space group Im-3m), grey As (space group R-3m) and trigonal Se (space group P3_121).", "Magnetism: no moments survive from a start with parallel spins.", "Band gap (rVV10): 1.04 eV, indirect, from a point near k = (0, 0.6, 0) to a point near k = (0.79, 0.03, −0.58). The least direct gap is 1.10 eV, at a point near k = (0.71, 0, 0.4). Here k is in the reciprocal axes of the conventional cell."]}, "run_times": {"this_calculation": ["The learned potential PET-MAD, first guess at the structure, which DFT may not use (34 atoms): 11 s on 4 vCPUs (Intel Xeon).", "VASP, rVV10 single point, 2 runs (34 atoms): 4.9 min (24 k-points) and 7.2 min (9 k-points, spin-polarised, light settings) on 32 vCPUs (Intel Xeon).", "The learned potential PET-OMat, finite-difference Hessian to precondition DFT's relaxation (34 atoms): 18 s on 4 vCPUs (Intel Xeon).", "VASP, rVV10 relaxation (34 atoms, 9 k-points, 6 steps): 16 min on 32 vCPUs (Intel Xeon).", "VASP, rVV10 single point with band energies (34 atoms, 12 k-points, bands at 173 k-points): 31 min on 32 vCPUs (Intel Xeon).", "Together these used 31 vCPU-hours."]}}